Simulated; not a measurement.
{"formula": "Sc3PdAg2", "space_group": "P4/mmm", "property": "plasma frequency and Fermi velocity", "method": {"name": "r²SCAN", "program": "The DFT code and BoltzTraP2 26.3.1", "known_error": "In our tests on 28 metals, its plasma frequencies missed the measured ones by 13% in the median and were mostly too high, most of all in the magnets Fe and FeSn, at 1.7 and 2.6 times the measured."}, "notes": ["BoltzTraP2 interpolated the bands from 1050 irreducible k-points. The sums over the Fermi surface are at 300 K, without spin–orbit coupling. The plasma frequency is Drude's, unscreened. All electrons are taken to have one mean free path λ, which isn't calculated. Correlations that make electrons heavier are left out."], "values": {"plasma_frequency_eV": 5.12, "rms_fermi_velocity_1e5_m_per_s": 5.17, "resistivity_times_mean_free_path_1e-16_ohm_m2": 10.2, "lowest_plasma_frequency_eV": 4.37, "highest_plasma_frequency_eV": 5.46, "resistivity_times_mean_free_path_along_best_axis_1e-16_ohm_m2": 9.41, "resistivity_times_mean_free_path_along_worst_axis_1e-16_ohm_m2": 12.4}, "structure": {"cell": {"a": 3.368, "c": 10.162}, "sites": [["Sc", "1a", 0, 0, 0], ["Sc", "2g", 0, 0, 0.3432], ["Pd", "1d", 0.5, 0.5, 0.5], ["Ag", "2h", 0.5, 0.5, 0.1714]], "relaxed_in": "r²SCAN", "starting_structure": "a calculated one from the Alexandria database"}, "ground_state": {"method": "r²SCAN", "program": "dft", "energy_above_hull_meV_per_atom": 3, "magnetic_order": "none"}, "notes_on_the_results": {"notes": ["The plasma frequency is 5.46 eV in the ab plane and 4.37 along c, with a root mean square of 5.12. On their own k-mesh, these sums have 0.72 states per eV and atom at the Fermi level.", "The resistivity times λ is 9.41 × 10⁻¹⁶ Ω m² in the ab plane and 12.4 along c, with a harmonic mean of 10.2."]}, "run_times": {"this_property": ["r²SCAN single point with band energies, 2 runs (6 atoms, 384 k-points): 10 s (bands at 72 k-points) and 16 s (bands at 180 k-points) on 4 vCPUs (AMD EPYC).", "r²SCAN single point with band energies, 5 runs (6 atoms, 384 k-points): from 6 s (bands at 320 k-points) to 14 s (bands at 1,050 k-points) on 16 vCPUs (AMD EPYC), summing to 44 s.", "BoltzTraP2, band interpolation and Boltzmann transport, 4 runs (6 atoms, 6 bands): from 10 s (424 irreducible k-points) to 20 s (1,050 irreducible k-points) on 4 vCPUs (AMD EPYC), summing to 53 s.", "Together these used 17 vCPU-minutes."]}}